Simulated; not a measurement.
{"formula": "Pd14GaTe", "space_group": "Amm2", "property": "orbital make-up of the electronic states", "method": {"name": "r²SCAN, with Löwdin's projections of the states", "program": "our DFT code", "known_error": "In our tests on 61 crystals, our DFT code and VASP agreed within 0.05 eV on a centre and 1 point on a share nine times in ten, but another choice of orbitals often changes a share by 10 to 60% of itself, and typically moves a centre by 0.1 eV, or by 0.3 for an early metal's d and 0.7 for a metal's p."}, "notes": ["Our DFT code projects the states on free atoms' orbitals, made orthogonal by Löwdin's method, and our own script averages over energy, so counts and shares are approximate.", "A shell's centre is the mean energy of the middle 80% of its filled states, over all its element's atoms, and its marks are the means around their 10% and 90% points. Its count includes its share of the bonds, so a formally empty shell has one too.", "Energies are from the Fermi level, and states are counted down to −12 eV, or −17 for Ga 4s, Ga 4p, Te 5s and Te 5p. A shell may have gaps between its marks, so its centre is a mean and needn't be a level. Weight in a distant band can pull a mark far out, and the centre too.", "Densities of states are of both spins, and are converged to about 5%, except beside narrow peaks and in dips. Those at the Fermi level are averaged over about 0.1 eV, so beside a steep edge they take in its tail.", "The rest of the states lies in shells that aren't named, such as most elements' outer s, or in no orbital, as between the atoms. Most metals' empty p shells aren't projected on, so their neighbours' counts and shares take in part of that weight.", "These states are calculated without spin–orbit coupling, which would split Te 5p."], "structure": {"cell": {"a": 8.901, "b": 5.921, "c": 9.318}, "sites": [["Pd", "2a", 0, 0, -0.0002], ["Pd", "2a", 0, 0, 0.5], ["Pd", "4c", 0.2426, 0, 0.69], ["Pd", "4c", 0.2488, 0, 0.19], ["Pd", "4d", 0, 0.2477, 0.252], ["Pd", "4e", 0.5, 0.2467, 0.636], ["Pd", "8f", 0.2604, 0.2434, 0.4391], ["Ga", "2b", 0.5, 0, 0.3726], ["Te", "2b", 0.5, 0, 0.8806]], "relaxed_in": "r²SCAN", "starting_structure": "a calculated one from the Alexandria database"}, "values": {"filled_shells": {"Pd 4d": {"electrons_per_atom": 9.3, "centre_eV": -2.53, "lower_mark_eV": -4.5, "upper_mark_eV": -0.6}, "Ga 4s": {"electrons_per_atom": 1.2, "centre_eV": -7.09, "lower_mark_eV": -8.8, "upper_mark_eV": -1.6}, "Ga 4p": {"electrons_per_atom": 2.0, "centre_eV": -4.18, "lower_mark_eV": -8.3, "upper_mark_eV": -1.3}, "Te 5s": {"electrons_per_atom": 1.7, "centre_eV": -12.76, "lower_mark_eV": -13.8, "upper_mark_eV": -3.1}, "Te 5p": {"electrons_per_atom": 3.7, "centre_eV": -5.77, "lower_mark_eV": -7.8, "upper_mark_eV": -1.6}}, "states_at_the_fermi_level_per_eV_per_atom": 1.02, "mean_states_per_eV_per_atom_in_ranges_from_the_fermi_level": {"−1.5 to 0 eV": 1.63, "−0.3 to 0 eV": 1.29, "0 to 0.3 eV": 0.71, "0 to 1.5 eV": 0.4}, "shares_at_the_fermi_level_percent": {"Pd 4d": 89, "Te 5p": 3, "Ga 4p": 1, "Te 5s": 1, "the rest": 6}, "states_at_the_fermi_level_per_eV_per_atom_of_its_element": {"Pd 4d": 1.03, "Ga 4s": 0.079, "Ga 4p": 0.19, "Te 5s": 0.084, "Te 5p": 0.52}}, "ground_state": {"method": "r²SCAN", "program": "our DFT code", "energy_above_hull_meV_per_atom": 86, "magnetic_order": "none"}, "notes_on_the_results": {"notes": ["Within 1.5 eV of the Fermi level the density of states, per eV and atom and averaged over about 0.1 eV, is highest (1.91) at −0.60 eV. Within 1.5 eV of the Fermi level it is lowest (0.27) at +1.25 eV."]}, "run_times": {"this_property": ["Our DFT code, r²SCAN single point with density of states (16 atoms, 196 k-points, 1,352-point k-mesh for the density of states): 3.0 min on 16 vCPUs (Intel Xeon)."]}}